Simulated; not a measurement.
{"formula": "KCrSnS4", "space_group": "Pm", "property": "magnetic ground state among collinear orders", "method": {"name": "r²SCAN", "program": "dft", "known_error": "On insulators without a U in our tests, it told rightly whether a magnet has a net moment or is an antiferromagnet in 124 of 135, missed measured ordered moments by 0.4 μB on average, and gave an order to 9 of 22 that really have none. Its competing phases and elements may have used any of our builds. Put on one zero, their energies agreed within 0.13 meV per atom in nine of ten, but about one magnetic run in fifty ended in another state."}, "notes": ["The moments are spins alone, and a site's is that within a sphere whose radius is about 0.4 of its atom's shortest bond.", "A label such as S1 counts that element's sites, in the structure's order.", "The values with spin–orbit coupling rest on a further run, with no atom moved and the spins started along c. All the others leave it out."], "caution": "Some of these results are doubtful; see the notes after them.", "values": {"magnetic_order": "antiferromagnetic", "kind_of_order_is_decided_in_this_method": true, "net_moment_μB_per_formula_unit": 0.0, "site_moments_μB": {"Cr": [2.78, -2.78], "S1": [0.04, -0.04], "S2": [0.04, -0.04], "S3": [0.07, -0.07], "S4": [0.07, -0.07]}, "with_spin_orbit": {"sizes_of_spin_moments_μB": {"Cr": 2.78}}, "without_it_on_the_same_k_points": {"sizes_of_spin_moments_μB": {"Cr": 2.78}}, "list_of_orders": [{"order": "the ground state's order (spins opposed in none of the Cr–Cr pairs at 3.66 Å, all at 6.22 Å and half at 7.88 Å)", "energy_meV_per_magnetic_atom": -22}, {"order": "spins opposed in none of the Cr–Cr pairs at 3.66 Å, all at 6.22 Å and none at 7.88 Å", "energy_meV_per_magnetic_atom": -21}, {"order": "spins opposed in none of the Cr–Cr pairs at 3.66 Å, all at 6.22 Å and all at 7.88 Å", "energy_meV_per_magnetic_atom": -21}, {"order": "spins opposed in half of the Cr–Cr pairs at 3.66 Å, all at 6.22 Å and none at 7.88 Å", "energy_meV_per_magnetic_atom": -6.5}, {"order": "parallel spins", "energy_meV_per_magnetic_atom": 0}, {"order": "spins opposed in all of the Cr–Cr pairs at 3.66 Å, all at 6.22 Å and all at 7.88 Å", "energy_meV_per_magnetic_atom": 12.9}]}, "structure": {"cell": {"a": 6.221, "b": 3.659, "c": 7.88, "beta": 105.92}, "sites": [["K", "1a", 0, 0, 0], ["Cr", "1a", 0.14, 0, 0.5072], ["Sn", "1b", 0.64, 0.5, 0.5019], ["S", "1a", 0.5266, 0, 0.6893], ["S", "1a", 0.7568, 0, 0.3177], ["S", "1b", 0.0482, 0.5, 0.682], ["S", "1b", 0.2303, 0.5, 0.3305]], "relaxed_in": "r²SCAN", "starting_structure": "a calculated one from the Materials Project"}, "ground_state": {"method": "r²SCAN", "program": "dft", "energy_above_hull_meV_per_atom": 17}, "notes_on_the_results": {"notes": ["By their coarse meshes of k-points, the list's energies can be several meV off.", "The crystal lies 17 meV per atom above another structure of this formula, one from our own calculations in space group P2_1/m.", "Spins are parallel out to 3.66 Å, and opposed in all of the Cr–Cr pairs at 6.22 Å and in all at 7.22 Å.", "This is the lowest state found from 12 collinear starts. The list's distances and energies, per Cr, are from rougher runs with fewer k-points, on the structure relaxed from parallel spins. With the full k-points, and relaxed only where that promised a gain, this state lies 20 meV per Cr below parallel spins. Relaxing this order promised next to no gain, so its structure is the one to which the parallel start relaxed. The list leaves out further states, from 0.0 up.", "Without a U, the gap in r²SCAN of a compound with moments on an open d shell can be several times too narrow."]}}